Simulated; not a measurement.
{"formula": "CsCa(N3)3·H2O", "space_group": "P-1", "property": "point defect", "of": {"defect": "Ca vacancy"}, "method": {"name": "r²SCAN supercell at one k-point, searched from several starting structures in PBEsol, corrected for its size, and set against HSE06's band edges", "program": "VASP 6.6.1, with our DFT code for the band edges and the permittivity, and pydefect 0.10.1 for the correction"}, "notes": ["Charges from +2 to −2 were calculated, in a supercell of 84 atoms whose images lie 10.4 Å apart. There, at one mean-value k-point, away from Γ, VASP relaxed 18 defect structures with PBEsol, and then, with r²SCAN, the best at each charge that the defect held. A relaxation stops, often at its first step in the second functional, once it is predicted to gain under 4 meV more in the first or 8 meV in the second, and that gain is counted. One that runs out of steps may have up to 50 meV left. The size correction (after Kumagai and Oba) uses a static permittivity of 4.9 to 8.2 by axis.", "Each charge's spin was chosen at a k-point that splits degenerate levels, and in PBEsol unless another came close there, so a higher one may be the true one.", "The remaining notes are on the crystal's structure and ground state.", "r²SCAN makes azides too stable beside N₂. So an azide can seem stable though the real one would release energy by giving off N₂.", "The gap in r²SCAN is typically 20 to 30% too narrow, by our tests."], "caution": "Some of these results are doubtful; see the notes after them.", "structure": {"cell": {"a": 6.835, "b": 7.569, "c": 8.793, "alpha": 71.24, "beta": 82.72, "gamma": 80.39}, "sites": [["Cs", "2i", 0.2424, 0.1806, 0.0956], ["Ca", "2i", 0.3097, 0.1871, 0.6], ["O", "2i", 0.1075, 0.4019, 0.7208], ["N", "2i", 0.0408, 0.8172, 0.4472], ["N", "2i", 0.1852, 0.8664, 0.4661], ["N", "2i", 0.2297, 0.6192, 0.893], ["N", "2i", 0.2559, 0.7743, 0.8705], ["N", "2i", 0.2799, 0.9313, 0.8504], ["N", "2i", 0.3077, 0.436, 0.3387], ["N", "2i", 0.3326, 0.9187, 0.4826], ["N", "2i", 0.3905, 0.5704, 0.2908], ["N", "2i", 0.4709, 0.7044, 0.2421], ["H", "2i", 0.026, 0.5419, 0.3113], ["H", "2i", 0.1565, 0.4909, 0.7612]], "relaxed_in": "r²SCAN", "starting_structure": "a measured one from the Crystallography Open Database"}, "values": {"stable_charges": null, "transition_levels": null, "formation_energy_with_fermi_level_at_valence_band_top_eV": null, "formation_energy_with_fermi_level_in_mid_gap_eV": null}, "ground_state": {"method": "r²SCAN", "program": "our DFT code", "energy_above_hull_meV_per_atom": 206, "magnetic_order": "none"}, "notes_on_the_results": {"notes": ["The band edges are HSE06's, by our DFT code, 5.4 eV apart. Aligned by the mean electrostatic potential, HSE06's valence-band top lies 0.48 eV below r²SCAN's, and its conduction-band bottom 0.39 eV above r²SCAN's, whose gap is 4.53 eV with the supercell's settings. Unless it is said below, a deep level stays put while those edges move, so its depth changes by that edge's shift.", "The defect's levels aren't settled, since at a charge of 0 the whole cell rearranged. Started from the same rearrangement, the perfect supercell gains nothing that matters in PBEsol, so the rearrangement is the defect's own, and reaches too far for this cell.", "The study goes on without counting those runs of the defect, so none of the numbers below is settled. As the Fermi level rises through the gap, the defect's charge goes from 0 to −1, then −2. (0/−1) lies 0.42 eV above the valence-band top and 4.99 eV below the conduction-band bottom. (−1/−2) lies 0.88 eV above the valence-band top and 4.53 eV below the conduction-band bottom. At a charge of 0 and −1 the hole has a wide orbital made of the band's own states, so that hole's energy is counted from the valence-band top, and moves with it from r²SCAN to HSE06. But one of the defect's orbitals is on the border between those that move with their band edge and those that don't, which leaves its deepest level (between 0.88 and 1.36 eV from the nearer band edge) and its level (−1/−2) unsettled.", "At a charge of 0, with two unpaired electrons, its nearest O (at first 2.38 Å away) moves about 0.4 Å outwards, and its 6 nearest N (at first 2.43 to 2.55 Å away) move by 0.2 to 0.6 Å outwards. At a charge of −1, with one unpaired electron, its nearest O (at first 2.38 Å away) moves about 0.4 Å outwards, and its 6 nearest N (at first 2.43 to 2.55 Å away) move by 0.2 to 0.6 Å outwards. At a charge of −2, its nearest O (at first 2.38 Å away) moves about 0.4 Å outwards, and its 6 nearest N (at first 2.43 to 2.55 Å away) move by 0.2 to 0.7 Å outwards.", "Formation energy, not settled: 2.98 eV with the Fermi level in mid-gap (7.09 eV at the valence-band top and −2.42 eV at the conduction-band bottom), with a chemical potential, counted from the element at 0 K, of −3.37 eV for Ca, in equilibrium with solid CaO from the Materials Project, solid CsN₃ from the Materials Project, solid Cs(NH₃)NH₂ from the Materials Project and solid Cs(NH₃)OH from the Materials Project. By these energies the crystal can't form from H₂, N₂ and O₂ at 1000 K and 1 bar (−0.71 eV for H, −1.03 eV for N and −1.10 eV for O), so, of the growths that its competing phases allow, the one that needs the least of those gases is taken, whether or not it is the best. Under the conditions that favour it least, it costs 0.44 eV more. Where the energy is below zero, the defect would form until it had moved the Fermi level. These energies put the crystal 198 meV per atom above its competing phases of other formulas, so it is taken as level with them, which narrows the chemical potentials' range or fixes them.", "At a charge of −1 the defect can capture an electron from the conduction-band bottom, which frees 4.53 eV. Its luminescence isn't settled, since its level (−1/−2) turns on whether one of its orbitals moves with a band edge, which is in doubt, so these numbers are only for information. The atoms then move, by 3.3 amu^½ Å in mass-weighted distance, and give 0.43 eV to phonons, so the emission peaks at 4.10 eV. Of that relaxation, 0.33 eV is the correction for the cell's size, mostly for the ions' polarisation beyond it. The motion and its forces are only those within the cell. By the forces that set off that motion, the phonons' mean energy is 62 meV, and so the Huang–Rhys factor is 6.9. That makes the band 0.38 eV wide at half its height in the cold, and 0.42 eV at 300 K. The two states' parabolas cross 9.9 eV up, which is the classical barrier to capture without light. Any error in HSE06's gap passes into these energies.", "At a charge of 0 at least one starting structure didn't settle, or rearranged the whole cell, and is left out.", "These further numbers aren't settled. Another state at a charge of 0 isn't counted, since the whole cell rearranged. If it is counted, then by r²SCAN's own states, at 0, −1 and −2, (0/−2) lies 1.50 eV below the conduction-band bottom. The formation energy in mid-gap is then 0.58 eV, under the conditions of growth that favour the defect most."], "on_the_method": {"known_error": "This sort of defect wasn't checked systematically, but donors' levels deeper than 0.1 eV were 0.4 eV from measured ones on average, and anion vacancies' 0.6 eV; formation energies were 0.5 eV off for Schottky and Frenkel pairs, nearly all in halides, and a like calculation of neutral oxygen vacancies was 0.8 eV off."}}, "run_times": {"this_property": ["Our DFT code, r²SCAN single point (28 atoms, 24 k-points): 19 s on 4 vCPUs (AMD EPYC).", "Our DFT code, HSE06 single point with band energies (28 atoms, 18 k-points, bands at 2 k-points): 2.5 min on 16 vCPUs (AMD EPYC).", "Our DFT code, r²SCAN single point with band energies (28 atoms, 48 k-points, bands at 4 k-points): 9 s on 16 vCPUs (AMD EPYC).", "Our DFT code, r²SCAN DFPT Γ-point phonons, permittivity and Born charges with their ground state (28 atoms, 24 k-points, further k-points of its own for the field's response): 71 s on 16 vCPUs (AMD EPYC).", "pydefect, finite-size charge corrections, 19 runs: 2 to 3 s each on 4 vCPUs, summing to 48 s.", "Its runs, timed or not, include those on the perfect crystal, and any on an element, but not those behind its hull of competing phases."]}}